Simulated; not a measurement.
{"title": "Bi dissolved in TiC", "series": ["Bi in conducting carbides, on a metal's site", "Bi in conducting carbides, on a non-metal's site", "Guests in TiC, on the C site", "Guests in TiC, on the Ti site"], "method": "Plane-wave PAW DFT in our DFT code, in a neutral periodic cell of the ideal crystal, of fixed size, at 0 K, with no zero-point energy or spin–orbit coupling. The learned potential PET-OMat-S 1.0 proposed starting structures, and gives none of the values. r²SCAN relaxed them with quicker settings: a 2×2×2 k-mesh, a smearing of 0.2 eV, coarser grids, larger cores for a host's late metals, and plane waves that fade out around 390 eV. r²SCAN's energies are single points at those structures, on a 6×6×6 mesh (interpolated from a coarser one) with that cutoff at 390 eV and a search for lower electronic and magnetic states, and are extrapolated from a smearing of 0.1 eV to none. PBEsol, RPBE and optB86b-vdW gave single points on the coarse mesh, with spin only where r²SCAN has moments and with those structures stretched to each one's own lattice, and take r²SCAN's correction for the mesh.", "definitions": "A solution energy is that of putting one guest atom in the crystal, and is positive where that costs energy. The guest comes from rhombohedral Bi. A removed host atom goes to a reservoir at either of two limits. Each is where the host meets that pure element (hexagonal close-packed Ti; diamond) or, if that comes first, where the other element's vacancies cost nothing. Each method has its own limits, which are named as in r²SCAN. These are outer bounds, which ignore antisites, the host's other compounds and any that the guest would form. A relaxation volume is by how much the defect would swell a free crystal, from the cell's pressure. The strain energy is roughly what that swelling would take off the solution energy, and hasn't been taken off. A route's highest saddle includes the making of any vacancy, and so is its activation energy in equilibrium, along its easiest direction. Routes and sites that aren't listed aren't compared, and may be lower.", "known_errors": "These solution energies haven't been checked against measurements. In compounds, activation energies were on average 51% off the measured ones, and 9 of 10 were too high. That misses our mark for the values. In tests, a final mesh 1.6 times as dense moved 9 solution energies by 0.03 eV on average (0.9% of their size, and 0.06 eV at most). Cells of twice the size moved 15 solution energies by 0.05 eV on average (1.4% of their size, and 0.19 eV at most). VASP in our DFT code's place moved 9 solution energies by 0.01 eV on average (0.3% of their size, and 0.03 eV at most).", "doubts": ["Some of these results are doubtful; see the notes after them."], "host": {"name": "TiC", "structure": "rock salt", "space_group": "Fm-3m (225)", "r²SCAN lattice constants, Å": [4.328, 4.328, 4.328], "r²SCAN bulk modulus, GPa": 263, "supercell": "128 sites, at least 12.24 Å from their images", "formation energy, eV per atom": {"r²SCAN": -1.04, "PBEsol": -0.93, "RPBE": -0.88, "optB86b-vdW": -0.97}, "r²SCAN mean Bader charges, e": {"Ti": 1.79, "C": -1.79}, "r²SCAN chemical potentials, in eV from the pure elements'": {"Ti-rich (where C vacancies cost nothing)": {"Ti": -1.29, "C": -0.8}, "C-rich": {"Ti": -2.09, "C": 0.0}}}, "sites": {"on the Ti site": {"solution energy, eV": {"against pure Ti": {"r²SCAN": 9.74, "PBEsol": 9.54, "RPBE": 9.34, "optB86b-vdW": 9.6}, "Ti-rich (where C vacancies cost nothing)": {"r²SCAN": 8.45, "PBEsol": 8.36, "RPBE": 8.08, "optB86b-vdW": 8.52}, "C-rich": {"r²SCAN": 7.65, "PBEsol": 7.69, "RPBE": 7.58, "optB86b-vdW": 7.66}}, "agreement": "r²SCAN, PBEsol, RPBE and optB86b-vdW put its value against pure Ti from 9.34 to 9.74 eV, a spread of 4% of r²SCAN's value.", "in r²SCAN": {"guest's nearest atoms' distances, Å": {"C": [2.27, 2.27, 2.27, 2.27, 2.27, 2.27]}, "guest's Bader charge, e": 1.63, "guest's Bader volume, Å³": 13.6, "guest's moment, μB": 0.0, "relaxation volume, Å³": 10.7, "those distances in the perfect crystal, Å": {"C": [2.16, 2.16, 2.16, 2.16, 2.16, 2.16]}, "guest's distance from the site, Å": 0.0, "largest move of a host atom, Å": 0.11, "strain energy of the fixed cell, eV": 0.07, "atoms around the guest (x y z from it, Å)": "C -2.27 0.00 0.00; C 0.00 0.00 2.27; C 0.00 -2.27 0.00; C 0.00 2.27 0.00; C 0.00 0.00 -2.27; C 2.27 0.00 0.00; Ti -2.19 0.00 -2.20; Ti -2.20 -2.20 0.00; Ti 0.00 -2.20 -2.20; Ti -2.20 0.00 2.20; Ti 2.20 2.19 0.00; Ti 2.20 0.00 2.20; Ti 0.00 2.20 2.20; Ti 0.00 -2.20 2.20; Ti -2.20 2.20 0.00; Ti 0.00 2.20 -2.20; Ti 2.20 0.00 -2.20; Ti 2.20 -2.20 0.00"}}, "on the C site": {"solution energy, eV": {"against pure C": {"r²SCAN": 8.35, "PBEsol": 7.9, "RPBE": 7.97, "optB86b-vdW": 8.01}, "Ti-rich (where C vacancies cost nothing)": {"r²SCAN": 7.55, "PBEsol": 7.23, "RPBE": 7.47, "optB86b-vdW": 7.15}, "C-rich": {"r²SCAN": 8.35, "PBEsol": 7.9, "RPBE": 7.97, "optB86b-vdW": 8.01}}, "agreement": "r²SCAN, PBEsol, RPBE and optB86b-vdW put its value against pure C from 7.90 to 8.35 eV, a spread of 5% of r²SCAN's value.", "in r²SCAN": {"guest's nearest atoms' distances, Å": {"Ti": [2.47, 2.47, 2.47, 2.47, 2.47, 2.47], "C": [3.09, 3.09, 3.09, 3.09, 3.09, 3.09, 3.09, 3.09, 3.09, 3.09, 3.09, 3.09]}, "guest's Bader charge, e": -0.35, "guest's Bader volume, Å³": 19.6, "guest's moment, μB": 0.0, "relaxation volume, Å³": 22.5, "those distances in the perfect crystal, Å": {"Ti": [2.16, 2.16, 2.16, 2.16, 2.16, 2.16]}, "guest's distance from the site, Å": 0.0, "largest move of a host atom, Å": 0.3, "strain energy of the fixed cell, eV": 0.32, "atoms around the guest (x y z from it, Å)": "Ti -2.47 0.00 0.00; Ti 0.00 -2.47 0.00; Ti 0.00 0.00 -2.47; Ti 2.47 0.00 0.00; Ti 0.00 0.00 2.47; Ti 0.00 2.47 0.00; C 0.00 2.18 -2.18; C 2.18 0.00 -2.18; C 2.18 -2.18 0.00; C 0.00 -2.18 2.18; C -2.18 0.00 2.18; C -2.18 2.18 0.00; C -2.19 0.00 -2.19; C -2.19 -2.19 0.00; C 0.00 -2.19 -2.19; C 0.00 2.19 2.19; C 2.19 0.00 2.19; C 2.19 2.19 0.00"}}}, "compared": {"Ti-rich (where C vacancies cost nothing)": {"lowest of these sites": {"r²SCAN": "C site", "PBEsol": "C site", "RPBE": "C site", "optB86b-vdW": "C site"}, "each route's highest saddle over the guest on its lowest site, or in a pair with a vacancy where that lies lower, eV": {"by Ti vacancies": {"r²SCAN": 8.63, "PBEsol": 8.65, "RPBE": 7.2, "optB86b-vdW": 9.05}, "by C vacancies": {"r²SCAN": 3.18, "PBEsol": 3.15, "RPBE": 2.88, "optB86b-vdW": 3.16}}, "such a pair's depth under the lowest site, with its vacancy paid for and with no clusters, eV": {"on C sites": {"r²SCAN": 0.16, "PBEsol": 0.16, "RPBE": 0.16, "optB86b-vdW": 0.16}}, "lowest of these routes": {"r²SCAN": "by C vacancies", "PBEsol": "by C vacancies", "RPBE": "by C vacancies", "optB86b-vdW": "by C vacancies"}}, "C-rich": {"lowest of these sites": {"r²SCAN": "Ti site", "PBEsol": "Ti site", "RPBE": "Ti site", "optB86b-vdW": "Ti site"}, "each route's highest saddle over the guest on its lowest site, eV": {"by Ti vacancies": {"r²SCAN": 6.76, "PBEsol": 6.7, "RPBE": 5.94, "optB86b-vdW": 6.64}, "by C vacancies": {"r²SCAN": 4.52, "PBEsol": 3.88, "RPBE": 3.62, "optB86b-vdW": 4.2}}, "lowest of these routes": {"r²SCAN": "by C vacancies", "PBEsol": "by C vacancies", "RPBE": "by C vacancies", "optB86b-vdW": "by C vacancies"}}}, "notes_on_the_results": {"doubts": ["The route by Ti vacancies has doubts, which its own record lists."]}, "run_times": ["r²SCAN relaxation of the perfect supercell, in our DFT code (128 atoms): 61 s on 16 vCPUs (AMD EPYC).", "r²SCAN single points at the full cutoff, on the fine mesh with a search for lower electronic states, and on the coarse mesh, in our DFT code (128 atoms): 355 s on 32 vCPUs (AMD EPYC).", "single points in PBEsol, RPBE, optB86b-vdW, in our DFT code (128 atoms): 114 s on 8 vCPUs (AMD EPYC).", "relaxations of a reference crystal or molecule in each functional, in our DFT code, 8 runs (2 to 8 atoms): 4 to 50 s each on 8 vCPUs (AMD EPYC, Intel Xeon 6975P-C).", "a search for single sites' forms with the learned potential PET-OMat-S 1.0, which only proposes structures, 2 runs (128 atoms): 68 to 74 s each on 4 vCPUs (AMD EPYC).", "r²SCAN relaxations of one site, in our DFT code, 2 runs (128 atoms): 65 to 69 s each on 8 vCPUs (AMD EPYC 9755).", "r²SCAN single points at the full cutoff, on the fine mesh with a search for lower electronic states, and on the coarse mesh, in our DFT code, 2 runs (128 atoms): 32 to 36 s each on one H100.", "single points in PBEsol, RPBE, optB86b-vdW, in our DFT code, 2 runs (128 atoms): 14 s each on one H100."]}